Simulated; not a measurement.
{"formula": "GaN", "crystal": "GaN", "space_group": "P6_3mc", "property": "how much a point defect lowers the lattice thermal conductivity", "of": {"defect": "Na between the atoms", "charge": 1, "unpaired_electrons": 0, "masses_amu": {"Na": 23.0}, "1e20_per_cm3_as_percent_of_the_atoms": 0.11}, "series": ["Defects between the atoms in GaN, at a charge of +1, as scatterers of heat", "Na between the atoms in GaN, at each charge, as a scatterer of heat", "Na between the atoms in different crystals, at a charge of +1, as a scatterer of heat"], "method": {"programs": "VASP 6.6.1 for the forces, phono3py 4.13 for three-phonon scattering and the Boltzmann equation, FourPhonon 1.3 for four-phonon scattering, and our own scripts for the sum over the three lowest branches, isotope scattering (by Tamura's formula), relaxations, force constants and T-matrix", "steps": ["The defect's spin and starting structure were taken from a separate search of ours in VASP, among several structures. By that search's energies in r²SCAN, set against HSE06's band edges, this is its stable charge for Fermi levels from 0 to 3.19 eV above the valence-band top, in a gap of 3.21 eV.", "It was relaxed in r²SCAN in supercells of 72 and 192 sites, and from r²SCAN's structure in HSE06 and in PBEsol in 72, each at that method's own lattice constants, in a uniform background charge. Since one k-point can distort a defect in the small supercell, r²SCAN relaxed it there with 3 symmetric ones, and the force that one alone then leaves was taken out of the other two methods' relaxations. Its distances and stretching constants are given for the large supercell in r²SCAN, and for the small one in the other two.", "In each of those, force constants were calculated for the guest and its first neighbours, and for any far-moved or spin-bearing atoms and their neighbours, by moves of ±0.02 Å, with symmetry used for equivalent atoms. HSE06 and PBEsol take the change from the small supercell to the large one from r²SCAN. Further out, to about 9 Å, the change in the force constants comes from the defect's strain and the pure crystal's third-order constants.", "Each phonon's rate of scattering is the T-matrix's, which holds to all orders for one defect in an endless crystal (after Mingo and others, 2010). It's averaged over the defect's orientations, multiplied by the concentration, and added to the phonon's other rates. A rate that is given for a frequency is a weighted mean over the phonons within about 12% of it, each scaled to it as the fourth power (or within about 20% and as the square, for the pure crystal's). So near a sharp resonance it can be far from the rate at that very frequency. Mass and bonds interfere, so their separate parts don't add up to the whole. A resonance here is a frequency at which one scattering channel's phase shift rises through an odd multiple of π/2, where that channel scatters as strongly as it can. It may be sharp or very broad, and is counted only if the shift goes on by at least 0.1π before it falls back. The shifts are found with the crystal's spectrum smoothed over about 0.2% of its highest frequency, so a resonance that needs a sharper feature of that spectrum, such as a flat band's edge, isn't counted. In 200 tests on coarser grids of frequencies and wavevectors, 96% gave the same result within 3%. In the others the lowest resonance moved by up to 60%, or was found on only one grid.", "The pure crystal was relaxed in each method, at 0 K and with no thermal expansion. HSE06's was relaxed in r²SCAN with the hybrid's change in the forces and stress added, as found in a supercell of 72 atoms.", "Its harmonic force constants come from moving each atom by ±0.02 Å, in r²SCAN in a supercell of 192 atoms. HSE06's and PBEsol's are those, plus the method's own difference from r²SCAN in 72 atoms. Each supercell has one k-point, away from Γ, and a cutoff of 420 eV. The dipoles' long-range part has VASP's Born charges in PBEsol, and the electronic permittivity in r²SCAN from our DFT code. It's multiplied by 1.05 in HSE06 and 0.91 in PBEsol, as fitted to their distant force constants.", "Its third- and fourth-order constants were fitted to the forces in small, randomly shaken supercells, in r²SCAN and in PBEsol. HSE06 has no fit of its own. It takes r²SCAN's, with the third order multiplied by 0.99, the ratio of the two methods' cubic forces in one shaken supercell.", "The conductivity is the lattice's alone, with three-phonon, four-phonon and natural isotope scattering, and is a mean over directions unless one is named. Relaxation times were summed over a mesh of 10,935 wavevectors, except in the three lowest branches, which our own script summed over 6,000 distinct ones that crowd towards Γ. There the three- and four-phonon rates are interpolated, with the three-phonon ones near Γ calculated on meshes two and four times as fine. For longer waves than were calculated, both are taken to fall as the square of the frequency. What the full solution of the Boltzmann equation adds to the relaxation times' result was taken from a mesh of 2,025 wavevectors, and the tunnelling between branches was added."], "known_error": "This method missed our pass mark against measurements at 300 K. For 11 impurities that give few free carriers, r²SCAN's added thermal resistivity is typically off by a factor of 1.6, either way, where the mark was 1.5. The worst three are off by 2.5 to 3, and the conductivity itself typically by 22%. Of 21 pairs of their samples that differ clearly, 15 are in the right order. A twelfth impurity gave no result. No interstitial is in that check. It's much worse for dopants that give free carriers. For five in Si, 3C-SiC and GaN, the measured added resistivity is typically four times r²SCAN's, and can be far more, probably because the carriers' own scattering is left out. So these values aren't those of a crystal with that many free carriers. The change in the force constants is cut off beyond the nearest atoms, in every method alike. Against r²SCAN's own forces for a frozen sound wave, on ten dopants, that put the bonds' part of the scattering off by about 10% in the middle of the acoustic band, and by a typical factor of 1.5 (2.7 at worst) at the lowest frequencies tested, either way. Against published calculations of 12 defects, r²SCAN's added resistivity is within 40% for nine. For three shallow dopants it's about two to four times smaller than theirs, which we haven't explained."}, "results": {"r²SCAN": {"mean_conductivity_at_300_K_without_free_carriers_W_per_m_K": {"pure": 236, "1e17 per cm³": 236, "1e18 per cm³": 233, "1e19 per cm³": 210, "1e20 per cm³": 140, "1e21 per cm³": 67.5}, "defects_per_cm3_that_lower_it_by": {"a tenth": 8.6e+18, "half": 1.9e+20}, "with_1e20_defects_per_cm3": {"fall_at_300_K_percent": 41, "added_thermal_resistivity_at_300_K_m_K_per_kW": 2.9, "conductivity_at_300_K_with_part_of_the_scattering_W_per_m_K": {"the change of the bonds alone, as if the guest had no mass": 142}, "other_conductivities_W_per_m_K": {"across c, at 300 K": {"pure": 234, "with_defects": 140}, "along c, at 300 K": {"pure": 241, "with_defects": 140}, "at 200 K": {"pure": 388, "with_defects": 223}, "at 400 K": {"pure": 169, "with_defects": 104}, "at 600 K": {"pure": 106, "with_defects": 70.6}, "with boundaries that limit free paths to 20 nm, at 300 K": {"pure": 21.3, "with_defects": 15.7}, "with boundaries that limit free paths to 100 nm, at 300 K": {"pure": 61.5, "with_defects": 34.6}, "with boundaries that limit free paths to 1000 nm, at 300 K": {"pure": 147, "with_defects": 74.8}}, "below_which_half_of_the_heat_is_carried_by_relaxation_times_at_300_K": {"frequency_THz": {"pure": 3.5}, "free_path_nm": {"pure": 350}}, "mean_scattering_rates_of_phonons_at_300_K_per_ns": {"1 THz": {"by_the_defects": 0.036, "by_their_bonds_alone": 0.031, "in_the_pure_crystal": 1.3}, "1.5 THz": {"by_the_defects": 0.19, "by_their_bonds_alone": 0.16, "in_the_pure_crystal": 2.2}, "2 THz": {"by_the_defects": 0.63, "by_their_bonds_alone": 0.53, "in_the_pure_crystal": 3.9}, "3 THz": {"by_the_defects": 4.0, "by_their_bonds_alone": 3.4, "in_the_pure_crystal": 12}, "4 THz": {"by_the_defects": 44, "by_their_bonds_alone": 43, "in_the_pure_crystal": 30}, "6 THz": {"by_the_defects": 89, "by_their_bonds_alone": 84, "in_the_pure_crystal": 27}}}, "lowest_resonance": {"frequency_THz": 7.8}, "the_guest's_neighbours": [{"to": "3 N", "distance_Å": 2.13, "stretching_constant_eV_per_Å2": 5.8}, {"to": "3 Ga", "distance_Å": 2.28, "stretching_constant_eV_per_Å2": 7.5}, {"to": "3 N", "distance_Å": 2.4, "stretching_constant_eV_per_Å2": 1.1}, {"to": "3 Ga", "distance_Å": 2.57, "stretching_constant_eV_per_Å2": 3.6}], "principal_stiffnesses_against_moving_that_atom_alone_eV_per_Å2": {"Na": [11.9, 17.4, 17.4]}}, "HSE06": {"mean_conductivity_at_300_K_without_free_carriers_W_per_m_K": {"pure": 234, "1e17 per cm³": 234, "1e18 per cm³": 231, "1e19 per cm³": 210, "1e20 per cm³": 143, "1e21 per cm³": 70.4}, "defects_per_cm3_that_lower_it_by": {"a tenth": 9.2e+18, "half": 2.1e+20}, "with_1e20_defects_per_cm3": {"fall_at_300_K_percent": 39, "added_thermal_resistivity_at_300_K_m_K_per_kW": 2.7, "conductivity_at_300_K_with_part_of_the_scattering_W_per_m_K": {"the change of the bonds alone, as if the guest had no mass": 145}, "other_conductivities_W_per_m_K": {"across c, at 300 K": {"pure": 235, "with_defects": 144}, "along c, at 300 K": {"pure": 234, "with_defects": 140}, "at 200 K": {"pure": 390, "with_defects": 229}, "at 400 K": {"pure": 167, "with_defects": 105}, "at 600 K": {"pure": 104, "with_defects": 71.0}, "with boundaries that limit free paths to 20 nm, at 300 K": {"pure": 21.5, "with_defects": 15.7}, "with boundaries that limit free paths to 100 nm, at 300 K": {"pure": 60.9, "with_defects": 34.4}, "with boundaries that limit free paths to 1000 nm, at 300 K": {"pure": 144, "with_defects": 74.4}}, "below_which_half_of_the_heat_is_carried_by_relaxation_times_at_300_K": {"frequency_THz": {"pure": 3.4}, "free_path_nm": {"pure": 370}}, "mean_scattering_rates_of_phonons_at_300_K_per_ns": {"1 THz": {"by_the_defects": 0.034, "by_their_bonds_alone": 0.028, "in_the_pure_crystal": 1.2}, "1.5 THz": {"by_the_defects": 0.18, "by_their_bonds_alone": 0.15, "in_the_pure_crystal": 2.1}, "2 THz": {"by_the_defects": 0.6, "by_their_bonds_alone": 0.5, "in_the_pure_crystal": 3.9}, "3 THz": {"by_the_defects": 3.8, "by_their_bonds_alone": 3.3, "in_the_pure_crystal": 12}, "4 THz": {"by_the_defects": 42, "by_their_bonds_alone": 41, "in_the_pure_crystal": 30}, "6 THz": {"by_the_defects": 92, "by_their_bonds_alone": 86, "in_the_pure_crystal": 29}}}, "lowest_resonance": {"frequency_THz": 7.9}, "the_guest's_neighbours": [{"to": "3 N", "distance_Å": 2.12, "stretching_constant_eV_per_Å2": 6.0}, {"to": "3 Ga", "distance_Å": 2.27, "stretching_constant_eV_per_Å2": 7.8}, {"to": "3 N", "distance_Å": 2.4, "stretching_constant_eV_per_Å2": 1.0}, {"to": "3 Ga", "distance_Å": 2.55, "stretching_constant_eV_per_Å2": 3.8}], "principal_stiffnesses_against_moving_that_atom_alone_eV_per_Å2": {"Na": [12.0, 17.7, 17.7]}}, "PBEsol": {"mean_conductivity_at_300_K_without_free_carriers_W_per_m_K": {"pure": 221, "1e17 per cm³": 220, "1e18 per cm³": 218, "1e19 per cm³": 196, "1e20 per cm³": 132, "1e21 per cm³": 63.8}, "defects_per_cm3_that_lower_it_by": {"a tenth": 8.6e+18, "half": 1.9e+20}, "with_1e20_defects_per_cm3": {"fall_at_300_K_percent": 40, "added_thermal_resistivity_at_300_K_m_K_per_kW": 3.1, "conductivity_at_300_K_with_part_of_the_scattering_W_per_m_K": {"the change of the bonds alone, as if the guest had no mass": 134}, "other_conductivities_W_per_m_K": {"across c, at 300 K": {"pure": 220, "with_defects": 132}, "along c, at 300 K": {"pure": 223, "with_defects": 131}, "at 200 K": {"pure": 367, "with_defects": 211}, "at 400 K": {"pure": 157, "with_defects": 97.4}, "at 600 K": {"pure": 97.0, "with_defects": 65.6}, "with boundaries that limit free paths to 20 nm, at 300 K": {"pure": 20.6, "with_defects": 15.1}, "with boundaries that limit free paths to 100 nm, at 300 K": {"pure": 58.6, "with_defects": 32.9}, "with boundaries that limit free paths to 1000 nm, at 300 K": {"pure": 138, "with_defects": 70.3}}, "below_which_half_of_the_heat_is_carried_by_relaxation_times_at_300_K": {"frequency_THz": {"pure": 3.4}, "free_path_nm": {"pure": 350}}, "mean_scattering_rates_of_phonons_at_300_K_per_ns": {"1 THz": {"by_the_defects": 0.04, "by_their_bonds_alone": 0.034, "in_the_pure_crystal": 1.3}, "1.5 THz": {"by_the_defects": 0.22, "by_their_bonds_alone": 0.18, "in_the_pure_crystal": 2.4}, "2 THz": {"by_the_defects": 0.72, "by_their_bonds_alone": 0.6, "in_the_pure_crystal": 4.1}, "3 THz": {"by_the_defects": 4.9, "by_their_bonds_alone": 4.3, "in_the_pure_crystal": 13}, "4 THz": {"by_the_defects": 57, "by_their_bonds_alone": 55, "in_the_pure_crystal": 33}, "6 THz": {"by_the_defects": 91, "by_their_bonds_alone": 86, "in_the_pure_crystal": 29}}}, "lowest_resonance": {"frequency_THz": 7.6}, "the_guest's_neighbours": [{"to": "3 N", "distance_Å": 2.12, "stretching_constant_eV_per_Å2": 5.9}, {"to": "3 Ga", "distance_Å": 2.27, "stretching_constant_eV_per_Å2": 7.6}, {"to": "3 N", "distance_Å": 2.41, "stretching_constant_eV_per_Å2": 0.9}, {"to": "3 Ga", "distance_Å": 2.55, "stretching_constant_eV_per_Å2": 3.7}], "principal_stiffnesses_against_moving_that_atom_alone_eV_per_Å2": {"Na": [11.6, 17.1, 17.1]}}}, "agreement": "At 300 K, 1e20 of these defects per cm³ lower the mean conductivity by 41% in r²SCAN, 39% in HSE06 and 40% in PBEsol. So the methods agree closely on the added resistivity, whose largest value is 1.12 times the smallest. The lowest resonance is at 7.8 THz in r²SCAN, 7.9 THz in HSE06 and 7.6 THz in PBEsol.", "structure": {"host": {"cell_in_Å": {"r²SCAN": {"a": 3.189, "c": 5.193}, "HSE06": {"a": 3.184, "c": 5.18}, "PBEsol": {"a": 3.181, "c": 5.182}}, "sites_in_r²SCAN": [["Ga", "2b", 0.3333, 0.6667, 0.0], ["N", "2b", 0.3333, 0.6667, 0.3768]], "starting_structure": "a calculated one from the Materials Project"}, "the_guest's_place_in_r²SCAN_as_fractions_of_the_cell": [0.0, 0.0, 0.68], "nearby_atoms_in_r²SCAN_in_Å_from_the_guest_with_x_along_a_and_y_in_the_plane_of_a_and_b": [["Na", 0.0, 0.0, 0.0], ["N", -1.62, 0.94, 1.02], ["N", 0.0, -1.88, 1.02], ["N", 1.62, 0.94, 1.02], ["Ga", 1.76, 1.01, -1.03], ["Ga", -1.76, 1.01, -1.03], ["Ga", 0.0, -2.03, -1.03], ["N", -1.58, -0.91, -1.55], ["N", 0.0, 1.82, -1.55], ["N", 1.58, -0.91, -1.55], ["Ga", -1.65, -0.95, 1.72], ["Ga", 0.0, 1.91, 1.72], ["Ga", 1.66, -0.95, 1.72]]}, "notes": {"on all the methods": ["These values are for this defect alone, spread at random, with no clusters or precipitates. The higher concentrations may be far more than the crystal can dissolve.", "A charged defect comes with free carriers or with other defects that balance its charge, and their own scattering is left out, as is any heat that carriers conduct. For a shallow dopant, the free carriers can scatter more than the dopant does.", "The charge's pull on the ions is included only within the supercell. In 16 tests in r²SCAN, carrying it on to 11 Å by Coulomb's law typically raised the added resistivity by about 10% (from −4 to +21%), so it's probably a little low here, unless other charges screen that pull. The rates at the lowest frequencies typically rose by half, and at most nearly threefold, while some others fell. In 56 more tests it moved the lowest resonance by over 10% in about a tenth, and at most by a factor of two.", "Spin–orbit coupling is left out.", "In r²SCAN, the added resistivity at 1e20 per cm³ changes by 1.5% without the finest mesh of wavevectors, by relaxation times.", "The pure crystal's own force constants and scattering rates were calculated once beforehand, in 599 core-hours, which the runs below leave out.", "VASP prints its BRMIX warning once in a charged cell's first, rough run, since that starts from neutral atoms' density. That one is harmless."]}, "run_times": ["r²SCAN relaxation in VASP, 3 runs (73 to 193 atoms): 437 to 4,596 s each on 32 vCPUs (AMD EPYC, Intel Xeon).", "r²SCAN relaxation in VASP (73 atoms): 753 s on 16 vCPUs (Intel Xeon).", "r²SCAN force constants in VASP, 2 runs (73 atoms): 759 to 1,510 s each on 16 vCPUs (AMD EPYC).", "the change in the force constants, and the supercell's stability, 4 runs: 1 to 2 s each on 4 vCPUs (AMD EPYC, Intel Xeon).", "r²SCAN force constants in VASP, 5 runs (193 atoms): 2,204 to 3,771 s each on 32 vCPUs (AMD EPYC, Intel Xeon).", "the T-matrix, and the Boltzmann equation in phono3py, 3 runs: 216 to 243 s each on 16 vCPUs (AMD EPYC, Intel Xeon).", "the scattering's phase shifts, for any resonances, 3 runs: 61 to 75 s each on 16 vCPUs (AMD EPYC).", "HSE06 relaxation in VASP (73 atoms): 588 s on 32 vCPUs (AMD EPYC).", "HSE06 force constants in VASP, 5 runs (73 atoms): 1,389 to 1,773 s each on 32 vCPUs (AMD EPYC, Intel Xeon).", "PBEsol relaxation in VASP (73 atoms): 164 s on 16 vCPUs (Intel Xeon).", "PBEsol force constants in VASP (73 atoms): 1,637 s on 16 vCPUs (AMD EPYC)."]}